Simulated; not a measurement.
{"formula": "W3Mo", "space_group": "I4/mmm", "property": "electron–phonon coupling and superconductivity", "method": {"name": "Harmonic phonons and their coupling to the electrons by linear response in PBEsol, with spin–orbit coupling, and then the isotropic Eliashberg equations, with an assumed μ* of 0.13, the conventional value (arXiv:cond-mat/9604124), which we take at the phonons' root mean square energy", "program": "dft", "known_error": "In our tests on 11 heavy superconductors it gave 0.4 to 3.4 times the measured transition temperatures, and typically 0.8 times."}, "notes": ["The mesh of phonons stands for a supercell 11 Å wide. The electrons' smearing of 0.4 eV, with which the phonons were calculated, can hide a weak charge-density wave. For the sums over the Fermi surface, the phonons and their coupling were interpolated onto a much denser mesh.", "A transition temperature of zero means that none was found down to 0.1 K.", "It's in PBEsol since we don't run r²SCAN's linear response with spin–orbit coupling."], "caution": "Some of these results are doubtful; see the notes after them.", "structure": {"cell": {"a": 4.479, "c": 12.642}, "sites": [["W", "4c", 0, 0.5, 0], ["W", "4d", 0, 0.5, 0.25], ["W", "4e", 0, 0, 0.125], ["Mo", "4e", 0, 0, 0.375]], "relaxed_in": "r²SCAN", "starting_structure": "a calculated one from the Alexandria database"}, "values": {"electron_phonon_coupling_lambda": 0.29, "lambda_by_the_element_that_moves": {"W": 0.22, "Mo": 0.07}, "three_lowest_branches_share_of_lambda_percent": 12, "most_strongly_coupled_share_of_the_zone_that_gives_half_of_lambda_percent": 41, "superconducting_temperature_K": 0.0, "superconducting_temperature_at_other_mu_star_K": {"0.10": 0, "0.16": 0}, "superconducting_temperature_anisotropic_K": 0.0, "sommerfeld_coefficient_with_phonon_enhancement_mJ_per_K2_per_mol_of_formula_units": 5.3, "states_of_both_spins_at_fermi_level_per_eV_per_atom": 0.44, "plasma_energy_eV": 7.0, "root_mean_square_fermi_speed_1e6_m_per_s": 0.82, "coupling_weighted_logarithmic_mean_phonon_energy_meV": 20, "coupling_weighted_root_mean_square_phonon_energy_meV": 22, "lambda_times_mean_square_phonon_energy_meV2": 130, "phonon_energy_below_which_half_of_lambda_lies_meV": 20, "highest_phonon_energy_meV": 32}, "ground_state": {"method": "r²SCAN", "program": "dft", "energy_above_hull_meV_per_atom": 4, "magnetic_order": "none"}, "notes_on_the_results": {"notes": ["The values aren't for the structure given, but for the one to which it relaxes again in PBEsol without spin–orbit coupling, where its volume is 1.5% smaller.", "With an eighth of the points on the mesh for the Fermi surface, λ comes out within 1%. The full mesh's density of states is within 3% of the converged one. The phonons' own mesh wasn't refined. The phonons were calculated directly at none of the wavevectors that would double the primitive cell, so an instability there could be missed."]}, "run_times": {"this_property": ["PBEsol single point, 2 runs (8 atoms): 4 s (75 k-points) and 6 s (800 k-points) on 4 vCPUs (AMD EPYC).", "PBEsol relaxation (8 atoms, 288 k-points, 6 steps): 15 s on 4 vCPUs (AMD EPYC).", "PBEsol relaxation (8 atoms, 800 k-points, 6 steps): 8 s on 16 vCPUs (Intel Xeon).", "PBEsol+SOC DFPT electron–phonon coupling with its ground state, Boltzmann resistivity and Eliashberg equations (8 atoms, 243 k-points, 9-point q-mesh, 4,608-point fine k- and q-mesh): 70 min on 60 vCPUs (AMD EPYC).", "Together these used 70 vCPU-hours."]}}